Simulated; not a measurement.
{"material": "amorphous Ta₂O₅", "defect": "interstitial Mg", "method": "These results are calculated by density functional theory, in the hybrid HSE06 unless a key names another functional. The film is modelled by 6 periodic cells, with no surface, which were chosen from 8 for a low energy and a wide gap. First the learned potential PET-MAD-S 1.6 quenched them from the melt at about 70 K/ps, with springs to keep hot anions from pairing. r²SCAN then aged each by keeping whichever of over 100 local disturbances lowered it, and r²SCAN+rVV10 relaxed it to zero stress. Plain r²SCAN then relaxed its atoms once more. Each site is a random hollow of a cell. The film only relaxes about the defect, and isn't melted or annealed with it, so an impurity that was there during growth may be bonded otherwise. The search can move the defect by a bond or more, and to another place at each charge. Our plane-wave PAW DFT code relaxed each charge at fixed volume and spin, first in r²SCAN (500 eV) from distorted starts and from the neighbouring charges' structures, and then in HSE06 (450 eV) from the best of those, at Γ. Spin–orbit coupling and zero-point motion are left out. Charged cells have Kumagai and Oba's correction, and vertical levels that of Gake et al., both in our own code, with the film's dielectric constants from perturbation theory in r²SCAN, at Γ in one to three of its cells.", "known_error": "In our tests, mostly on vacancies, H and main-group guests in oxides and nitrides, a site's thermodynamic level in HSE06 moved by 0.05 eV in VASP at the same structures (root mean square), by 0.2 in a cell four times as large, and by 0.2 with 60% more starts, which moved a mean of six sites by 0.1. Most hardly moved, and a few by 1 eV or more. Those starts moved HSE06's vertical levels by 0.4 eV, and formation energies in both HSE06 and r²SCAN by 0.2, apart from two sites in Si₃N₄. Where we compared them, HSE06's gaps of such cells lay from about 1.5 eV under measured ones (SiO₂ and AlN) to about 1 over (Nb₂O₅), so whether a level near an edge is in a real film's gap isn't settled.", "check_against_measurements": "In HSE06, eleven vertical levels in amorphous oxides were 0.9 eV from measured absorption, photoemission and detrapping energies (root mean square), which misses our bar of 0.6, though an absorption also has the attraction that these leave out. The error in a change was 1.2 eV, against 2.1 for predicting none. HSE06's thermodynamic levels in two silicate glasses failed against redox potentials in melts: under 80% of pairs were in order, and changes were worse than predicting none. A melt compensates each charge and these cells don't, and the errors follow the defect's charge, by about 1 eV for each unit.", "definitions": "A level is the Fermi level at which two relaxed charges are equal in energy, whatever barrier lies between them. A vertical level keeps the atoms of its first charge, and has no attraction between electron and hole. Each method's edges are its own highest filled and lowest empty levels of the same cell with nothing added. They can be tail states, and they and the film's own traps can lie on the miscoordinated atoms that a fast quench leaves. U is the level at which a charge gains an electron less that at which it loses one. It is given only at sites where every carrier is on or beside the defect, and the spin on the Mg changes in both steps with no bond between anions made or broken, so its mean needn't be the difference of the mean levels. A carrier counts as spread if under about half of it lies in a sphere of 15 atoms' volume. So small a cell can't hold a shallow, hydrogen-like state. A state with no unpaired electron is spin-restricted. Each method has its own state of each charge, which is the lowest that it found, except that one with a spread carrier has to be 0.7 eV lower to count, and one with a carrier trapped elsewhere 0.5 eV. Charges that weren't tried can be lower, as the film itself can trap further carriers. A bond is any contact within 0.45 Å of the covalent radii's sum that no third atom bridges at over 80°. Formation energies have the Fermi level at the method's own valence edge, and exchange atoms with hcp Mg. They leave out what the glass itself gained, where undoing the defect shows a gain. If the Mg held all the change, its formal valence would be the charge.", "charges_tried": ["+2", "+1", "0"], "sites": 6, "levels": [{"charges": "+2/+1", "above_valence_edge_in_hse06_ev": {"mean": 4.32, "standard_deviation": 0.17, "sites": 6}, "below_conduction_edge_in_hse06_ev": {"mean": 0.57, "standard_deviation": 0.16, "sites": 6}, "above_valence_edge_by_site_in_hse06_ev": [4.15, 4.07, 4.38, 4.4, 4.49, 4.4], "above_valence_edge_where_all_carriers_are_on_or_beside_the_defect_in_hse06_ev": {"mean": 4.4, "sites": 1}, "above_valence_edge_in_r2scan_ev": {"mean": 3.49, "standard_deviation": 0.12, "sites": 6}, "notes_on_hse06": ["At 5 of the 6 sites a carrier lies mainly on the film's atoms beyond the defect's first neighbours at charge +1, in a trap that the film has anyway or that the defect made.", "At 1 of the 6 sites the spin changes on the atoms beside the Mg, and hardly on the Mg itself."]}, {"charges": "+1/0", "above_valence_edge_in_hse06_ev": {"mean": 4.39, "standard_deviation": 0.23, "sites": 6}, "below_conduction_edge_in_hse06_ev": {"mean": 0.5, "standard_deviation": 0.26, "sites": 6}, "above_valence_edge_by_site_in_hse06_ev": [4.03, 4.25, 4.59, 4.33, 4.46, 4.66], "above_valence_edge_in_r2scan_ev": {"mean": 3.54, "standard_deviation": 0.19, "sites": 5}, "notes_on_hse06": ["At 5 of the 6 sites a carrier lies mainly on the film's atoms beyond the defect's first neighbours at charge +1 and 0, in a trap that the film has anyway or that the defect made.", "At 1 of the 6 sites a carrier lies mainly on the film's atoms beyond the defect's first neighbours at charge 0, in a trap that the film has anyway or that the defect made."]}, {"charges": "+2/0", "above_valence_edge_in_hse06_ev": {"mean": 4.35, "standard_deviation": 0.19, "sites": 6}, "below_conduction_edge_in_hse06_ev": {"mean": 0.53, "standard_deviation": 0.2, "sites": 6}, "above_valence_edge_by_site_in_hse06_ev": [4.09, 4.16, 4.49, 4.37, 4.48, 4.53], "above_valence_edge_in_r2scan_ev": {"mean": 3.51, "standard_deviation": 0.16, "sites": 5}, "notes_on_hse06": ["At all 6 sites a carrier lies mainly on the film's atoms beyond the defect's first neighbours at charge 0, in a trap that the film has anyway or that the defect made."]}], "vertical_levels": [{"from_charge": "+1", "to_charge": "+2", "above_valence_edge_in_hse06_ev": {"mean": 3.47, "sites": 1}, "below_conduction_edge_in_hse06_ev": {"mean": 1.41, "sites": 1}, "above_valence_edge_by_site_in_hse06_ev": [null, null, null, null, null, 3.47], "notes_on_hse06": ["At 5 of the 6 sites there is no value, as a carrier lay away from the defect, the orbital nearest the gap wasn't the defect's, the changed state wasn't found on it, or a calculation failed. The mean leaves such sites out."]}], "states_in_hse06": [{"charge": "+2", "sites_where_it_is_the_lowest_of_the_charges_tried_somewhere_in_the_gap": 6, "sites_by_unpaired_electrons": {"0": 6}, "bonds_of_the_added_Mg": {"O": {"mean_number": 5.5, "mean_length_angstrom": 2.11}}, "formation_energy_in_r2scan_ev": {"mean": -7.81, "standard_deviation": 0.51, "sites": 6}}, {"charge": "+1", "sites_by_where_its_carriers_lie": {"some trapped elsewhere in the film": 5, "on or beside the defect": 1}, "sites_where_it_is_the_lowest_of_the_charges_tried_somewhere_in_the_gap": 3, "sites_by_unpaired_electrons": {"1": 6}, "sites_by_element_with_most_spin": {"Ta": 6}, "the_guests_spin_and_bonds_are_of": "the 1 of these sites with no carrier elsewhere", "spin_on_the_added_Mg_where_the_state_has_unpaired_electrons": {"mean": 0.0, "sites": 1}, "bonds_of_the_added_Mg": {"O": {"mean_number": 4.0, "mean_length_angstrom": 1.99}}, "formation_energy_in_r2scan_ev": {"mean": -4.32, "standard_deviation": 0.43, "sites": 6}}, {"charge": "0", "sites_by_where_its_carriers_lie": {"some trapped elsewhere in the film": 6}, "sites_where_it_is_the_lowest_of_the_charges_tried_somewhere_in_the_gap": 6, "sites_by_unpaired_electrons": {"0": 4, "2": 2}, "sites_by_element_with_most_spin": {"Ta": 2}, "spin_on_the_added_Mg_where_the_state_has_unpaired_electrons": {"mean": 0.0, "standard_deviation": 0.0, "sites": 2}, "bonds_of_the_added_Mg": {"O": {"mean_number": 5.0, "mean_length_angstrom": 2.07}}, "formation_energy_in_r2scan_ev": {"mean": -0.81, "standard_deviation": 0.42, "sites": 5}}], "film": {"cells": 6, "atoms_in_a_cell": {"O": 75, "Ta": 30}, "atoms_of_all_its_cells_by_number_of_bonds_in_r2scan": {"O": {"2": 305, "3": 144, "4": 1}, "Ta": {"4": 2, "5": 50, "6": 109, "7": 18, "8": 1}}, "density_in_r2scan_rvv10_g_per_cm3": 7.66, "static_dielectric_constant_in_r2scan": 22.49, "electronic_dielectric_constant_in_r2scan": 4.44, "gap_in_hse06_ev": 4.88, "gap_in_r2scan_ev": 3.78, "cells_found_to_trap_one_hole_stably_with_nothing_added_in_hse06": "6 of 6", "level_of_that_hole_above_valence_edge_in_hse06_ev": {"mean": 1.01, "standard_deviation": 0.08, "sites": 6}, "cells_found_to_trap_one_electron_stably_with_nothing_added_in_hse06": "6 of 6", "level_of_that_electron_above_valence_edge_in_hse06_ev": {"mean": 4.6, "standard_deviation": 0.14, "sites": 6}}, "run_times": ["a batch of r²SCAN relaxations in our DFT code, 88 runs (105 to 106 atoms): 13 to 759 s each on 16 vCPUs (AMD EPYC, Intel Xeon).", "a batch of HSE06 relaxations in our DFT code, 30 runs (105 to 106 atoms): 44 to 933 s each on 16 vCPUs (AMD EPYC).", "a batch of HSE06 single points in our DFT code (106 atoms): 43 s on 16 vCPUs (AMD EPYC)."]}